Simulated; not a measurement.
{"material": "Pm-3m NiAl(110) on Pm-3m NbO(100)", "family": "joints between two conductors", "design": {"substrate": "NbO", "film": "NiAl", "fit": 1}, "method": "One abrupt interface between two stoichiometric slabs in vacuum, at 0 K, with the film strained to the substrate. Indices are on the axes of each space group's standard setting. Each crystal was relaxed beforehand in r²SCAN+rVV10 in VASP. The learned potential PET-MAD ranked its faces and endings, and with D3 chose the arrangement, and but for magnetic metals and some other magnets set the film's thinning and inner displacements and each slab's far face, which DFT holds as they are. r²SCAN+rVV10 in our DFT code (PAW, 480 eV, dipole correction) relaxed up to 6 Å on each side of the interface, and the same atoms of each slab alone, for up to three pairs of endings. The values are those of the pair with the highest work of separation less the cost of its two cuts, which is the potential's less what the bare slabs gain in DFT.", "check_against_measurements": {"summary": "The works were compared with published values for 30 pairs. The 6 pairs of solid elements, whose values rest on estimated surface energies, were 0.27 J/m² off (root mean square), but the 24 of a metal on a carbide, nitride or boride, mostly measured as liquid drops and then raised by 28% (the median by which the solid metals' calculated surface energies exceed their liquids' measured surface tensions), were 1.3 J/m² too high on average, and their differences hardly beat predicting none (1.15 against 1.26 J/m²). The work functions of 41 faces, nearly all of elements, were 0.31 eV off, and 0.11 eV too low on average. Works between other compounds, and the distance, are unchecked. About a fifth of the library was added after this comparison: most of its magnets, ordered alloys and semimetals, every crystal of over 24 atoms, and those with Pr, Nd or a noble gas.", "properties": {"work of separation": {"bar": "missed, with an error in a change of 1.18 J/m², against a bar of 0.45 and 1.44 for predicting no change", "least_change_taken_as_resolved": "1.45 J/m²"}, "contact potential": {"bar": "missed, with an error in a change of 0.41 eV, against a bar of 0.30 and 0.82 for predicting no change", "least_change_taken_as_resolved": "0.45 eV"}}}, "warnings": ["Nothing tests how far the two crystals would react in time, or whether this interface could be grown. Other faces, endings or oxygen contents can give very different values."], "substrate": {"formula": "NbO", "space_group": "Pm-3m", "lattice_lengths_A": [4.208, 4.208, 4.208], "face": "(100)", "cells_in_the_ending": 1, "outer_planes_before_relaxing": "Nb₂O, NbO₂ at 2.1 Å", "on_the_relaxed_bare_face": "each element's outermost atom lies at a depth of 0.0 Å for O and 0.4 Å for Nb", "bare_work_function_eV": 3.38}, "film": {"formula": "NiAl", "space_group": "Pm-3m", "lattice_lengths_A": [2.857, 2.857, 2.857], "face": "(110)", "cells_in_the_ending": 1, "outer_planes_before_relaxing": "NiAl, NiAl at 2.0 Å", "on_the_relaxed_bare_face": "each element's outermost atom lies at a depth of 0.0 Å for Al and 0.2 Å for Ni", "note": "The lattice lengths are the unstrained crystal's, and the bare levels the strained film's.", "bare_work_function_eV": 4.87}, "fit": "3 cells of NiAl(110) on 2 of NbO(100), with [1-10] along [010], in 35.4 Å² and 72 atoms; the film is strained by +4.2% and −1.8% in the plane and +0.5% along its normal", "values": {"work_of_separation_J_per_m2": 3.36, "shortest_distance_across_A": 2.44, "contact_potential_eV": 1.49}, "standard_errors": {}, "definitions": {"work_of_separation_J_per_m2": "The energy to part the interface into two relaxed slabs, with the film still strained.", "shortest_distance_across_A": "The shortest distance between an atom of the substrate and one of the film.", "contact_potential_eV": "The film's work function less the substrate's, on the bare faces that join."}, "search": ["the learned potential PET-MAD, with D3's dispersion, relaxed 32 placings of 2 pairs of endings, and has a work of separation of 3.32 J/m² for this one", "NbO ends, before relaxing and in one cell of its face, in Nb₂O, NbO₂ at 2.1 Å", "NiAl ends, before relaxing and in one cell of its face, in NiAl, NiAl at 2.0 Å"], "other_endings": [], "bonding": "shortest distance across 2.44 Å (Ni–Nb, the film's atom first); contacts within 1.17 times their covalent radii and 0.7 Å of both atoms' shortest: Ni–Nb 22.6 per nm² at 2.44–3.04 Å, Al–Nb 16.9 per nm² at 2.74–3.16 Å", "structure": {"cell_A": [[4.208, 0.0, 0.0], [0.0, 8.417, 0.0], [0.0, 0.0, 38.4]], "symbols": "Nb O O Nb Nb O Nb O O Nb Nb O Nb O O Nb Nb O Nb O O Nb Nb O Nb O O Nb Nb O Nb O O Nb Nb O Ni Al Ni Al Ni Al Ni Al Ni Al Ni Al Ni Al Ni Al Ni Al Ni Al Ni Al Ni Al Ni Al Ni Al Ni Al Ni Al Ni Al Ni Al", "substrate_atoms": 36, "positions_from_the_learned_potential_A": [[2.1, 2.12, 7.76], [2.1, 0.01, 7.63], [4.2, 2.11, 7.63], [4.2, 2.11, 9.65], [2.1, 8.41, 9.65], [4.2, 0.01, 9.82], [2.1, 2.11, 11.92], [2.09, 0.01, 11.85], [4.2, 2.11, 11.85], [0.0, 2.11, 13.95], [2.1, 8.4, 13.96], [4.2, 0.01, 13.97], [2.1, 2.09, 16.09], [2.1, 0.01, 16.1], [0.0, 2.08, 16.06], [0.0, 2.12, 18.16], [2.1, 8.26, 18.28], [4.21, 0.01, 18.02], [2.1, 6.32, 7.76], [2.1, 4.21, 7.63], [4.2, 6.32, 7.63], [4.2, 6.32, 9.65], [2.1, 4.2, 9.65], [4.2, 4.21, 9.82], [2.1, 6.32, 11.92], [2.09, 4.22, 11.85], [4.2, 6.32, 11.85], [0.0, 6.32, 13.94], [2.1, 4.18, 13.95], [4.21, 4.22, 13.98], [2.1, 6.33, 16.04], [2.1, 4.21, 16.05], [4.21, 6.33, 16.03], [0.0, 6.31, 18.12], [2.11, 4.25, 18.17], [0.01, 4.22, 18.0], [0.03, 0.22, 30.66], [2.13, 1.62, 30.77], [2.13, 0.22, 28.67], [0.03, 1.62, 28.72], [0.02, 0.22, 26.69], [2.13, 1.62, 26.68], [2.13, 0.21, 24.65], [0.02, 1.64, 24.67], [0.02, 0.19, 22.71], [2.13, 1.67, 22.68], [2.13, 0.25, 20.75], [0.02, 1.59, 20.8], [0.03, 3.03, 30.66], [2.13, 4.43, 30.77], [2.13, 3.03, 28.67], [0.03, 4.43, 28.72], [0.02, 3.03, 26.69], [2.13, 4.43, 26.68], [2.13, 3.05, 24.65], [0.02, 4.43, 24.69], [0.02, 3.11, 22.67], [2.13, 4.44, 22.47], [2.12, 2.88, 20.36], [0.02, 4.43, 20.52], [0.03, 5.83, 30.66], [2.13, 7.24, 30.77], [2.13, 5.83, 28.67], [0.03, 7.23, 28.72], [0.02, 5.83, 26.69], [2.13, 7.23, 26.68], [2.13, 5.81, 24.63], [0.02, 7.22, 24.68], [0.02, 5.78, 22.68], [2.13, 7.19, 22.62], [2.12, 6.0, 20.15], [0.02, 7.26, 20.71]], "relaxed_positions_A": [[2.1, 2.12, 7.76], [2.1, 0.01, 7.63], [4.2, 2.11, 7.63], [4.2, 2.11, 9.65], [2.1, 8.41, 9.65], [4.2, 0.01, 9.82], [2.1, 2.11, 11.92], [2.09, 0.01, 11.85], [4.2, 2.11, 11.85], [-0.01, 2.11, 13.95], [2.1, 8.42, 13.96], [4.2, 0.0, 13.98], [2.1, 2.09, 16.05], [2.1, 0.01, 16.07], [-0.01, 2.08, 16.04], [-0.01, 2.13, 18.15], [2.1, 8.4, 18.35], [4.2, 0.01, 17.97], [2.1, 6.32, 7.76], [2.1, 4.21, 7.63], [4.2, 6.32, 7.63], [4.2, 6.32, 9.65], [2.1, 4.2, 9.65], [4.2, 4.21, 9.82], [2.1, 6.32, 11.92], [2.09, 4.22, 11.85], [4.2, 6.32, 11.85], [-0.01, 6.32, 13.95], [2.1, 4.21, 13.96], [4.2, 4.21, 13.99], [2.1, 6.34, 16.04], [2.1, 4.21, 16.04], [4.2, 6.35, 16.03], [-0.01, 6.31, 18.13], [2.1, 4.22, 18.16], [-0.01, 4.22, 17.9], [0.01, 0.03, 30.68], [2.11, 1.43, 30.79], [2.11, 0.03, 28.69], [0.01, 1.43, 28.74], [0.0, 0.03, 26.71], [2.11, 1.43, 26.7], [2.11, 0.03, 24.66], [0.0, 1.45, 24.69], [0.0, 0.02, 22.75], [2.11, 1.5, 22.67], [2.11, 0.03, 20.79], [0.0, 1.4, 20.79], [0.01, 2.83, 30.68], [2.11, 4.24, 30.79], [2.11, 2.83, 28.69], [0.01, 4.24, 28.74], [0.0, 2.83, 26.71], [2.11, 4.24, 26.7], [2.11, 2.87, 24.66], [0.0, 4.23, 24.71], [0.0, 2.92, 22.69], [2.11, 4.24, 22.45], [2.1, 2.6, 20.19], [-0.0, 4.25, 20.51], [0.01, 5.64, 30.68], [2.11, 7.04, 30.79], [2.11, 5.64, 28.69], [0.01, 7.04, 28.74], [0.0, 5.64, 26.71], [2.11, 7.04, 26.7], [2.11, 5.6, 24.66], [0.0, 7.02, 24.7], [0.0, 5.56, 22.71], [2.11, 6.97, 22.66], [2.1, 5.92, 20.1], [0.0, 7.06, 20.78]], "largest_force_eV_per_A": 0.06}, "run_times": ["structure search with the learned potential PET-MAD and D3 (72 atoms): 109 s on 16 vCPUs (AMD EPYC).", "r²SCAN+rVV10 relaxation of a slab in our DFT code, 3 runs (36 to 72 atoms): 37 to 145 s each on 16 vCPUs (AMD EPYC, Intel Xeon).", "r²SCAN+rVV10 single point of a slab in our DFT code, 3 runs (36 to 72 atoms): 19 to 92 s each on 16 vCPUs (AMD EPYC)."]}